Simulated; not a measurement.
{"formula": "Eu2Co2GeC", "space_group": "Immm", "property": "band gap", "method": {"name": "HSE06, without phonons or spin–orbit coupling", "program": "dft", "known_error": "In our tests HSE06 closed several narrow gaps, of up to 0.3 eV, and an optical one of 0.75 eV. A zero can also be false where the real crystal has a lower symmetry."}, "notes": ["The remaining notes are on the crystal's structure and ground state.", "r²SCAN puts Eu's filled 4f levels too high, which narrows the gap of a compound of divalent Eu or closes it, and its volume can be 5% too small. It also binds trivalent Eu too weakly, by about 0.6 eV for each Eu atom beyond its usual error, in our test against measurement. r²SCAN puts the magnetic metals Cr, Fe and Co too low in energy beside many of their compounds, so one that has been made can seem unstable, most of all where that element is among its competing phases.", "A non-collinear magnetic order, of which none was calculated, may be lower.", "r²SCAN can give a metal moments that are too large, or that the real one lacks, and can choose the wrong order."], "caution": "The crystal's structure or ground state is in some doubt; see the notes after the results.", "structure": {"cell": {"a": 4.041, "b": 6.013, "c": 9.057}, "sites": [["Eu", "4i", 0, 0, 0.3113], ["Co", "4g", 0, 0.2069, 0], ["Ge", "2b", 0, 0.5, 0.5], ["C", "2d", 0.5, 0, 0.5]], "relaxed_in": "r²SCAN", "starting_structure": "a calculated one, made by putting other elements into a structure from the Materials Project or the Crystallography Open Database and relaxing it with the learned potential PET-OMat"}, "values": {"band_gap_eV": 0.0}, "ground_state": {"method": "r²SCAN", "program": "dft", "energy_above_hull_meV_per_atom": 62, "band_gap_eV": 0.0, "magnetic_order": "antiferromagnetic"}, "notes_on_the_results": {"notes": ["The remaining notes are on the crystal's structure and ground state.", "In its magnetic order, a distortion shifts atoms by up to 0.03 Å, which is averaged out in the structure that is given."]}, "run_times": {"this_property": ["HSE06 single point with band energies (12 atoms, 100 k-points, bands at 14 k-points, spin-polarised): 1.9 min on 16 vCPUs (Intel Xeon).", "HSE06 single point with band energies (12 atoms, 100 k-points, bands at 14 k-points, spin-polarised): 2.1 min on 32 vCPUs (Intel Xeon).", "PBEsol+U single point, 2 runs (12 atoms, 15 k-points, spin-polarised): 6 to 8 s each on 4 vCPUs (Intel Xeon).", "PBEsol+U search for the lowest filling of the orbitals (12 atoms, 15 k-points, spin-polarised, light settings): 34 s on 4 vCPUs (Intel Xeon).", "Together these used 1.7 vCPU-hours."]}}